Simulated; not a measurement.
{"material": "amorphous SiO₂/largely crystalline HfO₂ with an oxide layer of 50% Mg and 50% Nb", "family": "dipole layers between amorphous silica and largely crystalline hafnia", "design": {"dopant": "Nb", "codopant": "Mg", "share": 50}, "added_cations_1e14_per_cm2": {"Mg": 3.63, "Nb": 3.63}, "method": "Learned potentials made this structure. NEP89 quenched the two films, and PET-MAD relaxed them, and then, with every mass set to 25 u, melted the middle of the stack at 5000 K, held it at 3200 K for 4.5 ps, cooled it to 1400 K in 9 ps and then to 100 K, and relaxed it. r²SCAN at 500 eV (PAW, Γ point, dipole correction) then relaxed it for up to 12 steps, towards 0.12 eV/Å. Atoms tagged 0 stayed where the potentials put them, and those tagged 2 moved as one body. The undoped stacks' and crystalline oxides' values were calculated beforehand in the DFT code, with the same PAW files. A threshold shift is the vacuum step of a blank, which is the same stack with a layer of HfO₂, less this stack's.", "check_against_measurements": "This method missed its check: for six elements, differences between mean shifts were 0.32 V off, where 0.25 was allowed and predicting no change gives 0.44. That supports a large change's direction, and not its size. The other quantities are unchecked. No measured shift was compared for Nb.", "limits": "There is no silicon channel, gate metal or fixed charge, and the layer was put at the interface by hand. The potentials have no explicit long-range electrostatics. PET-MAD's energies favour large dipoles more than r²SCAN's do, so it probably exaggerates differences between layers. The slab's free faces can set its gap. The melt's height is fixed by an assumed volume for each oxide, which the added thickness mostly repeats.", "note": "This is one small glass. Its step scatters from glass to glass by 0.6 to 1.2 V, depending on the layer, so only the mean of many is a prediction. A state's shares are as the DFT code divides it among the atoms, and another division would give other shares.", "zero_of_the_shifts": "The blank only adds HfO₂ to HfO₂, which should shift nothing, yet its vacuum step lies 0.26 ± 0.05 V from that of the stack with no layer, for an unknown cause. So the zero of these shifts is unsure by about that much, and those from the blank were mostly more negative than the measured ones. This layer's mean shift is negative from the blank and positive from the stack with no layer, so the calculation doesn't show which way it moves a threshold.", "threshold_shift_of_all_cells_V": {"mean": -0.062, "standard_error": 0.082, "cells": 128, "mean_from_the_stack_with_no_layer": 0.203}, "r2SCAN": {"vacuum_step_hafnia_less_silica_eV": -0.347, "slab_gap_eV": 3.034, "highest_filled_state_shares": {"O": 0.95, "Si": 0.0, "Hf": 0.04, "Mg": 0.01, "Nb": 0.0}, "lowest_empty_state_shares": {"O": 0.29, "Si": 0.01, "Hf": 0.02, "Mg": 0.02, "Nb": 0.66}, "threshold_shift_V": -1.493, "largest_force_left_eV_per_angstrom": 0.071, "dopants": {"Mg": {"effective_coordination_number": 4.13, "oxygen_bond_angstrom": 1.997, "share_of_its_oxygens_on_Si": 0.31, "share_of_its_oxygens_on_Hf": 0.56}, "Nb": {"effective_coordination_number": 5.34, "oxygen_bond_angstrom": 1.967, "share_of_its_oxygens_on_Si": 0.19, "share_of_its_oxygens_on_Hf": 0.62}}, "Si_O_Si_bridges": 44, "oxygens_on_one_Si": 8, "O_O_bonds": 0}, "structure_from_the_learned_potentials": {"cell_angstrom": [10.5, 10.5, 29.0], "elements": "O Si O Si O O Si Si O Si O Si O O O O Si O O O O Si Si O O O Si O O O O O Si O O O O Si O O O O Si O O Si Si Si O O O Si O O Si O O O O O O Si Si O O O O O Si Si Si Si O Hf O O Hf O O O Hf Hf O O O Hf O Hf O Hf O O Hf O O O O Hf O O O O O Hf Hf O O Hf Hf O O Hf Hf O Hf O O Hf O O O O O O O O Hf O Hf O Hf O O O O O O Hf O O O Hf Hf Hf O O O O O Mg O O Nb O Nb Mg Nb O O O Nb O Mg O O Mg", "tags": "0011100001111100010101111001100101010111011010111111001101100000000000111122222221121211112122221211111121212222222221211112222111221212111121111111111111111111111111", "positions_angstrom": [[10.264, 2.8, 5.467], [2.263, 7.018, 7.012], [4.734, 5.786, 12.239], [4.97, 0.104, 12.579], [4.35, 7.702, 10.543], [3.798, 2.827, 8.257], [10.419, 5.594, 7.507], [8.931, 3.667, 5.976], [3.517, 6.931, 6.009], [5.527, 6.759, 11.2], [5.638, 1.991, 9.801], [4.177, 2.707, 9.781], [9.003, 1.392, 12.243], [8.88, 6.646, 10.908], [2.628, 7.058, 8.592], [5.298, 7.05, 7.833], [6.586, 6.3, 8.425], [0.172, 10.121, 13.376], [7.691, 7.498, 8.49], [6.884, 3.396, 13.845], [1.378, 5.684, 6.829], [10.371, 1.169, 13.21], [8.254, 6.885, 12.445], [9.112, 2.496, 9.932], [0.047, 0.403, 10.618], [4.754, 1.205, 6.315], [3.985, 2.627, 6.652], [7.711, 0.335, 10.112], [3.964, 1.375, 12.91], [5.816, 10.239, 8.286], [1.142, 0.468, 6.098], [6.703, 7.445, 12.101], [9.658, 3.0, 8.537], [5.278, 10.314, 11.001], [2.437, 2.69, 6.104], [2.892, 3.82, 12.552], [10.167, 6.987, 8.284], [7.452, 4.68, 14.563], [4.213, 4.203, 10.339], [8.771, 8.133, 13.375], [7.506, 3.908, 5.19], [1.736, 8.589, 10.593], [6.114, 0.432, 9.751], [3.308, 9.922, 7.408], [1.244, 1.898, 12.759], [5.055, 7.336, 6.245], [0.555, 9.511, 9.945], [9.049, 7.399, 9.435], [6.259, 5.942, 9.978], [6.376, 0.219, 13.388], [9.601, 8.821, 9.894], [3.508, 4.954, 11.588], [1.452, 8.335, 6.504], [1.031, 9.946, 8.504], [2.782, 7.386, 10.174], [2.993, 1.961, 10.638], [5.306, 8.948, 6.022], [2.415, 6.033, 11.03], [4.467, 2.644, 20.142], [5.923, 6.235, 5.38], [10.247, 4.506, 8.69], [1.723, 9.815, 7.082], [6.281, 4.722, 5.951], [6.855, 5.044, 7.44], [4.933, 3.802, 6.023], [8.547, 2.899, 7.359], [9.44, 5.187, 6.286], [0.447, 2.175, 7.952], [0.943, 2.064, 6.383], [4.836, 10.209, 6.98], [2.744, 2.224, 12.239], [9.056, 1.059, 10.647], [0.535, 2.432, 19.786], [0.479, 9.325, 18.527], [0.565, 6.381, 23.747], [0.56, 8.823, 23.808], [9.314, 2.435, 23.386], [2.31, 6.43, 21.788], [4.06, 6.38, 23.745], [2.312, 1.183, 21.804], [2.31, 7.676, 23.377], [4.271, 3.876, 18.235], [3.688, 10.103, 16.313], [9.311, 9.155, 21.995], [2.206, 8.208, 17.977], [5.813, 2.435, 23.386], [3.996, 7.888, 19.759], [7.499, 9.285, 18.515], [9.105, 0.221, 18.099], [2.232, 6.616, 19.541], [5.808, 6.434, 21.787], [4.137, 0.137, 20.139], [0.564, 5.018, 22.27], [2.311, 3.901, 21.989], [7.562, 8.823, 23.81], [0.562, 3.58, 23.805], [7.537, 0.022, 20.156], [9.311, 7.679, 23.378], [9.407, 5.331, 18.209], [0.586, 7.778, 19.889], [7.542, 5.307, 20.052], [8.022, 4.306, 16.057], [9.604, 1.818, 14.512], [9.3, 6.683, 19.683], [4.062, 10.27, 22.286], [0.194, 10.385, 20.184], [9.314, 6.431, 21.791], [0.554, 4.015, 18.377], [7.563, 10.271, 22.288], [5.813, 3.906, 21.991], [7.563, 1.138, 23.763], [2.312, 2.433, 23.386], [0.562, 10.27, 22.287], [9.315, 3.901, 21.987], [7.565, 5.017, 22.268], [0.565, 1.136, 23.763], [4.06, 8.821, 23.806], [9.286, 1.443, 19.767], [4.063, 1.135, 23.762], [4.22, 4.974, 16.58], [4.168, 5.362, 19.884], [8.553, 9.839, 15.448], [0.922, 2.454, 16.818], [5.813, 9.159, 21.999], [7.565, 3.58, 23.801], [5.812, 1.187, 21.804], [5.811, 7.677, 23.377], [1.824, 8.677, 14.745], [9.79, 1.401, 16.488], [5.594, 8.275, 15.226], [4.061, 5.017, 22.269], [2.311, 9.156, 21.995], [7.562, 2.545, 19.99], [9.313, 1.182, 21.805], [0.507, 10.252, 16.368], [7.56, 6.383, 23.741], [2.142, 0.152, 18.524], [2.573, 1.778, 19.728], [0.527, 5.272, 20.163], [9.198, 2.74, 17.988], [4.061, 3.578, 23.802], [7.703, 4.182, 18.129], [3.966, 9.477, 18.467], [5.764, 6.715, 19.669], [3.627, 2.018, 17.806], [9.233, 8.196, 18.197], [6.181, 5.634, 17.925], [6.073, 2.886, 18.12], [6.312, 5.817, 14.964], [1.653, 7.0, 16.39], [1.637, 5.689, 17.813], [10.355, 7.342, 15.664], [3.655, 8.864, 14.927], [5.863, 0.118, 18.284], [5.304, 6.531, 16.311], [2.349, 1.05, 16.732], [10.153, 8.945, 14.882], [4.143, 9.329, 13.135], [5.71, 8.066, 17.872], [2.424, 3.709, 19.072], [5.934, 1.542, 19.663], [7.456, 7.873, 19.921], [7.11, 9.033, 14.223], [8.301, 5.552, 13.378], [3.505, 7.103, 15.741], [7.608, 1.725, 13.649]]}, "structure_after_r2SCAN": {"cell_angstrom": [10.5, 10.5, 29.0], "elements": "O Si O Si O O Si Si O Si O Si O O O O Si O O O O Si Si O O O Si O O O O O Si O O O O Si O O O O Si O O Si Si Si O O O Si O O Si O O O O O O Si Si O O O O O Si Si Si Si O Hf O O Hf O O O Hf Hf O O O Hf O Hf O Hf O O Hf O O O O Hf O O O O O Hf Hf O O Hf Hf O O Hf Hf O Hf O O Hf O O O O O O O O Hf O Hf O Hf O O O O O O Hf O O O Hf Hf Hf O O O O O Mg O O Nb O Nb Mg Nb O O O Nb O Mg O O Mg", "tags": "0011100001111100010101111001100101010111011010111111001101100000000000111122222221121211112122221211111121212222222221211112222111221212111121111111111111111111111111", "positions_angstrom": [[10.264, 2.8, 5.467], [2.263, 7.018, 7.012], [4.7, 5.759, 12.24], [4.903, 0.012, 12.527], [4.351, 7.658, 10.526], [3.798, 2.827, 8.257], [10.419, 5.594, 7.507], [8.931, 3.667, 5.976], [3.517, 6.931, 6.009], [5.509, 6.701, 11.185], [5.642, 2.004, 9.797], [4.174, 2.704, 9.781], [8.952, 1.277, 12.176], [8.879, 6.526, 10.824], [2.628, 7.058, 8.592], [5.298, 7.05, 7.833], [6.586, 6.3, 8.425], [0.185, 10.044, 13.25], [7.691, 7.498, 8.49], [6.806, 3.205, 13.519], [1.378, 5.684, 6.829], [10.338, 1.081, 13.123], [8.25, 6.701, 12.356], [9.101, 2.498, 9.925], [0.047, 0.415, 10.55], [4.754, 1.205, 6.315], [3.985, 2.627, 6.652], [7.711, 0.316, 10.022], [3.898, 1.277, 12.886], [5.816, 10.239, 8.286], [1.142, 0.468, 6.098], [6.718, 7.348, 12.071], [9.658, 3.0, 8.537], [5.263, 10.301, 10.948], [2.437, 2.69, 6.104], [2.876, 3.77, 12.545], [10.167, 6.987, 8.284], [7.39, 4.408, 14.352], [4.18, 4.203, 10.332], [8.822, 7.928, 13.264], [7.506, 3.908, 5.19], [1.748, 8.583, 10.587], [6.109, 0.444, 9.734], [3.308, 9.922, 7.408], [1.196, 1.868, 12.698], [5.055, 7.336, 6.245], [0.56, 9.497, 9.945], [9.052, 7.379, 9.425], [6.245, 5.899, 9.959], [6.296, 0.057, 13.356], [9.618, 8.776, 9.941], [3.471, 4.924, 11.593], [1.452, 8.335, 6.504], [1.031, 9.946, 8.504], [2.776, 7.366, 10.18], [2.988, 1.944, 10.614], [5.306, 8.948, 6.022], [2.388, 6.02, 11.041], [4.344, 2.261, 19.904], [5.923, 6.235, 5.38], [10.247, 4.506, 8.69], [1.723, 9.815, 7.082], [6.281, 4.722, 5.951], [6.855, 5.044, 7.44], [4.933, 3.802, 6.023], [8.547, 2.899, 7.359], [9.44, 5.187, 6.286], [0.447, 2.175, 7.952], [0.943, 2.064, 6.383], [4.836, 10.209, 6.98], [2.713, 2.173, 12.215], [9.043, 1.034, 10.584], [0.406, 2.033, 19.55], [0.372, 8.904, 18.294], [0.44, 5.978, 23.497], [0.435, 8.42, 23.559], [9.19, 2.032, 23.136], [2.186, 6.027, 21.538], [3.936, 5.977, 23.496], [2.187, 0.78, 21.554], [2.186, 7.273, 23.128], [4.137, 3.478, 17.975], [3.548, 9.708, 16.099], [9.187, 8.752, 21.746], [2.118, 7.788, 17.731], [5.689, 2.032, 23.136], [3.89, 7.493, 19.533], [7.389, 8.886, 18.307], [8.986, -0.206, 17.881], [2.119, 6.197, 19.298], [5.684, 6.031, 21.538], [4.046, -0.241, 19.889], [0.439, 4.615, 22.02], [2.187, 3.498, 21.739], [7.438, 8.42, 23.561], [0.438, 3.177, 23.555], [7.408, -0.373, 19.916], [9.187, 7.276, 23.129], [9.283, 4.917, 17.975], [0.48, 7.366, 19.636], [7.418, 4.894, 19.806], [7.904, 3.92, 15.821], [9.546, 1.71, 14.408], [9.186, 6.274, 19.441], [3.937, 9.867, 22.037], [0.064, 9.975, 19.934], [9.19, 6.028, 21.542], [0.438, 3.604, 18.125], [7.439, 9.868, 22.039], [5.689, 3.503, 21.741], [7.439, 0.735, 23.514], [2.188, 2.03, 23.137], [0.437, 9.867, 22.037], [9.191, 3.498, 21.737], [7.441, 4.614, 22.018], [0.441, 0.733, 23.513], [3.936, 8.418, 23.557], [9.162, 1.041, 19.534], [3.939, 0.732, 23.512], [4.107, 4.636, 16.34], [4.044, 4.956, 19.63], [8.574, 9.725, 15.199], [0.812, 2.056, 16.629], [5.689, 8.756, 21.749], [7.441, 3.177, 23.551], [5.688, 0.784, 21.554], [5.687, 7.274, 23.128], [1.732, 8.356, 14.407], [9.659, 0.995, 16.293], [5.506, 8.0, 14.993], [3.937, 4.614, 22.02], [2.186, 8.753, 21.746], [7.422, 2.143, 19.746], [9.188, 0.779, 21.556], [0.469, 9.897, 16.187], [7.436, 5.98, 23.492], [2.039, -0.271, 18.328], [2.444, 1.39, 19.497], [0.413, 4.873, 19.91], [9.052, 2.327, 17.754], [3.937, 3.175, 23.553], [7.569, 3.78, 17.92], [3.844, 9.078, 18.239], [5.638, 6.304, 19.434], [3.506, 1.613, 17.574], [9.106, 7.785, 17.979], [6.066, 5.233, 17.685], [5.941, 2.482, 17.86], [6.277, 5.554, 14.778], [1.603, 6.589, 16.15], [1.532, 5.273, 17.56], [10.316, 7.121, 15.53], [3.584, 8.538, 14.678], [5.748, -0.295, 18.025], [5.19, 6.194, 16.09], [2.208, 0.647, 16.527], [10.19, 8.691, 14.666], [4.061, 9.2, 12.949], [5.575, 7.65, 17.615], [2.304, 3.31, 18.835], [5.787, 1.141, 19.409], [7.321, 7.462, 19.685], [7.07, 8.851, 14.09], [8.281, 5.348, 13.242], [3.421, 6.739, 15.389], [7.564, 1.53, 13.601]]}, "run_times": ["melt and quench of 2 cells with the learned potential PET-MAD, 64 runs (166 atoms): 3,460 to 5,289 s each on 4 vCPUs (AMD EPYC).", "r²SCAN relaxation, 128 runs (166 atoms): 103 to 1,461 s each on 16 vCPUs (AMD EPYC, Intel Xeon).", "HSE06 single point, 4 runs (166 atoms): 423 to 511 s each on 16 vCPUs (AMD EPYC)."]}